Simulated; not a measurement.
{"formula": "Hf", "space_group": "P6_3/mmc", "property": "plasma frequency and Fermi velocity", "method": {"name": "r²SCAN", "program": "The DFT code and BoltzTraP2 26.3.1", "known_error": "In our tests on 28 metals, its plasma frequencies missed the measured ones by 13% in the median and were mostly too high, most of all in the magnets Fe and FeSn, at 1.7 and 2.6 times the measured."}, "notes": ["BoltzTraP2 interpolated the bands from 336 irreducible k-points. The sums over the Fermi surface are at 300 K, without spin–orbit coupling. The plasma frequency is Drude's, unscreened. All electrons are taken to have one mean free path λ, which isn't calculated. Correlations that make electrons heavier are left out."], "caution": "The crystal's structure or ground state is in some doubt; see the notes after the results.", "values": {"plasma_frequency_eV": 4.2, "rms_fermi_velocity_1e5_m_per_s": 4.99, "resistivity_times_mean_free_path_1e-16_ohm_m2": 14.5, "lowest_plasma_frequency_eV": 4.16, "highest_plasma_frequency_eV": 4.22, "resistivity_times_mean_free_path_along_best_axis_1e-16_ohm_m2": 13.8, "resistivity_times_mean_free_path_along_worst_axis_1e-16_ohm_m2": 14.8}, "structure": {"cell": {"a": 3.198, "c": 5.047}, "sites": [["Hf", "2c", "1/3", "2/3", 0.25]], "relaxed_in": "r²SCAN", "starting_structure": "a measured one from the Crystallography Open Database"}, "ground_state": {"method": "r²SCAN", "program": "dft", "energy_above_hull_meV_per_atom": 0, "magnetic_order": "none"}, "notes_on_the_results": {"notes": ["The plasma frequency is 4.22 eV in the ab plane and 4.16 along c, with a root mean square of 4.20.", "The resistivity times λ is 14.8 × 10⁻¹⁶ Ω m² in the ab plane and 13.8 along c, with a harmonic mean of 14.5.", "The remaining notes are on the crystal's structure and ground state.", "Learned potentials relaxed some other structures of this formula and put them higher, and DFT didn't calculate them, so one may still be lower."]}, "run_times": {"this_property": ["r²SCAN single point with band energies, 3 runs (2 atoms, 1,152 k-points): from 3 s (bands at 135 k-points) to 12 s (bands at 320 k-points) on 4 vCPUs (AMD EPYC), summing to 19 s.", "BoltzTraP2, band interpolation and Boltzmann transport, 2 runs (2 atoms, 4 bands): 7 s (135 irreducible k-points) and 7 s (336 irreducible k-points) on 4 vCPUs (AMD EPYC).", "Together these used 2.2 vCPU-minutes."]}}